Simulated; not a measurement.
{"title": "A matched pair for the selective deposition of Mo: MoOF₄, with no inhibitor, on TiSi₂(001) and on SiO₂", "precursor": "MoOF₄ [tetrafluorooxomolybdenum]", "co-reactant": "H₂ [hydrogen]", "series": ["Selective deposition: MoOF₄ [tetrafluorooxomolybdenum], with no inhibitor, on two surfaces. The first is each member in turn, and the second is amorphous SiO₂ with 4.1 OH per nm²", "Selective deposition: each precursor, with no inhibitor, on two surfaces. The first is bare C54-TiSi₂(001), and the second is amorphous SiO₂ with 4.1 OH per nm²"], "method": "Plane-wave PAW DFT, on periodic slabs. Learned potentials quenched any glass and proposed the poses and paths, and r²SCAN+rVV10 refined the lowest, so it gives the structures, bond lengths and charges. The other functionals' energies are single points on those structures, with hybrids only where the slab has a gap. A lower pose or path may exist, and only a few sorts of first reaction were searched.", "known_errors": "Such calculations failed our test of whether they predict a measured selectivity. A kinetic rule, which we fixed beforehand, turned their energies into a call of growth on one surface, on the other, or with no selectivity. It was right for 22 of 50 published cases (44%), where always saying “no selectivity” is right for 25. Of the 25 selective cases it got 6 and had 3 backwards, and it called 9 of the other 25 selective. Where all the functionals agreed it was right for 19 of 38. On 24 further cases it got 11, as does that same guess. This tests the slabs, the energies and that rule together, and says nothing of any one energy's accuracy. The simpler comparisons of rates that are given here weren't tested themselves, and neither they nor the methods' agreement should be read as a forecast of whether or where a film grows. Each surface is one small, ideal patch, which is taken to stay as it is. A rate is that of the most reactive site that was found, however scarce, so a face with few such sites can seem as reactive as one with many. Steps, grain boundaries, dirt, later reactions, the precursor's decomposition in the gas and the growth of nuclei are left out, so a ratio of first steps' rates isn't a film's selectivity. This method's transition states missed our check against measurements: r²SCAN+rVV10 put 18 of 19, mostly of small molecules on silicon and metals, lower against the gas than experiments do, and was off by 0.38 eV on average (76% of their mean size, or 3.7 decades in a rate at 250 °C), and rev-vdW-DF2 by 0.30 eV (59%). A second check judged r²SCAN+rVV10's mean errors by pass marks that we fixed beforehand. Its measurements are mostly of small molecules, and its desorptions mostly of weakly bound ones, near 200 K. The 55 free-energy barriers to desorption from metals were 22% off, mostly too high, which passes, but is no better than guessing one value for all (rev-vdW-DF2 was 30% off, mostly too low, and misses). Without Au and Ag r²SCAN+rVV10's error is 32%, which would miss. The 31 on bare oxides and graphite were 18% off, which passes (rev-vdW-DF2 was 29% off, and misses). The 20 prefactors of desorption were 1.5 decades off, mostly too high, which only just passes, but is no better than guessing one value for all. The 16 free-energy barriers to a first reaction on metals were 26% off, mostly too low, which misses (rev-vdW-DF2 was 26% off, mostly too low, and misses). The 14 free-energy barriers to a layer's decomposition on metals were 51% off, mostly too high, which misses, and is no better than guessing one value for all (rev-vdW-DF2 was 50% off, and misses). The worst was four times too high, in a perfect layer that left its fragments no free site, and 3 more layers gave no value. The 10 chances that a precursor reacts at a collision were 4.2 decades off, too high in 8, which misses, and is no better than guessing one value for all (rev-vdW-DF2 was 4.0 decades off, too high in 8, and misses). About half of those references are our estimates from the dose that saturates a face, whereas the calculation is for its best site. The 12 chances that H₂ or CH₄ reacts at a collision with a metal were 1.6 decades off, too high in 12, which passes (rev-vdW-DF2 was 1.0 decades off, too high in 10, and passes). The 43 full layers' densities were 27% off, which misses. On metals the outcome was right for 42 of 43 molecules that react on heating, and 18 of 27 that leave whole, which misses. Another 5 of its slowest cases hadn't ended. No rate was checked for a precursor of Mo, Ru or Hf, on a native oxide, or for any precursor on a layer. The TiSi₂(001) slab isn't in its lowest form. The values here count from the slab as it was prepared, unless they say otherwise. We didn't test whether a state has taken a lower form. The SiO₂ slab isn't in its lowest form. The values here count from the slab as it was prepared, unless they say otherwise.", "definitions": "Energies are electronic ones, in eV, with no zero-point term. A binding energy, a top and a reaction energy count from the surface and the molecule apart, and are negative where they lie lower. A reaction's top is its highest saddle, or what stands in for one, and its products may lie higher still. Its barrier is that top above the whole molecule's bound state, as it's given. No barrier was searched between that state and the gas or a path's start, so the desorption barrier is taken as the binding's size. A reaction's values are those of the site where its path was followed, and its product may lie lower at another. A table of the fastest reaction's rates takes each method's own fastest at each temperature. A star marks what is bound to the surface, and ·H a molecule or ligand that has taken up a hydrogen.", "rates": {"about": "Rates are by transition-state theory, from each named method's energies on r²SCAN+rVV10's structures, with a value for each temperature. The spread is the range of the methods' logarithms. rev-vdW-DF2 and optB88-vdW are close kin, so their agreement shows little. Gases are ideal, with their translation, rigid rotation, symmetry number and spin. Calculated vibrations are r²SCAN+rVV10's harmonic ones, of the whole molecule and of the surface's light atoms that it engages. A small imaginary one counts as real, and any under 50 cm⁻¹ is raised to that. Estimated vibrations come from a rule of ours, which turns a gas's rigid motions into soft vibrations and is fitted to calculated ones, so their prefactors are only typical ones. On 919 calculated states, most of them outside that fit, it misses the free energy's thermal part by 12% on average (about 13-fold in a rate at 280 °C), and by far more with bulky ligands, so it's shifted to match a like calculated state where there is one. Where H₂ meets a precursor's fragment, the estimate for a top or an added product is instead the median of the like calculated ones, which misses those by 7% on average. Every site is taken to cover 0.2 nm², to match the calculated one, to ignore its neighbours and to trap each molecule that strikes it while it's empty. Desorption follows from that by detailed balance. “At once” marks a constant over kT/h, about 10¹³ s⁻¹, where this theory fails and no spread is given. A reaction's rate is how fast an unreacted site is converted for good, if that were its only reaction. A product can fall back until its by-product leaves, or until a further step uses it up, which is assumed to take a second. Only the time that a site spends unreacted is counted, so a rate can exceed that step's. A reaction with no barrier, whose product lies below the bound molecule, is taken straight from the gas, with no wait as that molecule, so its rate is an upper limit. An H atom that splits off an arriving molecule on a metal is assumed not to return. The rate includes the wait for a molecule, so it can't exceed the collisions, and methods that all reach that limit may still differ on the barrier. Tunnelling, other conformers and a weakly bound molecule's free gliding are left out, so the spread isn't the whole error. These are single steps on an ideal face, and not rates of growth.", "celsius": [250, 400, 550], "pressures_Pa": {"co-reactant": 100}}, "surfaces": {"TiSi₂(001)": {"is": "bare C54-TiSi₂(001)", "note": "This four-layer slab takes a slight (2×1) distortion, which is calculated and not a measured one.", "work_function_eV": {"r²SCAN+rVV10": 3.84}}, "SiO₂": {"is": "amorphous SiO₂ with 4.1 OH per nm²", "note": "This is one patch of 1.5 nm² of one glass, whose sites differ from each other and from other patches'. It has strained small rings, and hollows about 5 Å deep.", "slab's_band_edges_from_the_vacuum_eV": {"r²SCAN+rVV10": {"highest_filled": -8.15, "lowest_empty": -1.93}, "HSE06-D3(BJ)": {"highest_filled": -9.09, "lowest_empty": -1.75}}}}, "precursor_on_the_clean_surfaces": {"TiSi₂(001)": {"cell": "1.57 nm², 96 atoms before the gas, 3×3 k-points and 570 eV", "doubts": ["Some of these results are doubtful; see the notes after them."], "whole_molecule": {"held_by": "2 bonds between its F and the face's Ti", "shortest_distances_Å": {"its F to the face's Ti": 2.09}, "its_most_stretched_bond": "Mo–F, by 9%", "bader_charge_of_the_bound_molecule_e": -0.95, "binding_energy_eV": {"r²SCAN+rVV10": -2.93, "rev-vdW-DF2": -2.47, "optB88-vdW": -2.67, "spread": "0.46 eV (16%)"}, "vibrations": "calculated", "desorption": {"log10_prefactor_per_second_at_400_C": 16.3, "log10_rate_constant_per_second": {"r²SCAN+rVV10": [-10.7, -4.6, -0.8], "rev-vdW-DF2": [-6.2, -1.2, 2.0], "optB88-vdW": [-8.2, -2.7, 0.8], "spread": [4.5, 3.4, 2.8]}}}, "fastest_reaction_by_r²SCAN+rVV10_at_400_C": {"equation": "MoOF₄ → MoOF₃* + F*", "doubts": ["Some of these results are doubtful; see the notes after them."], "sort": "scission of its Mo–F bond", "bader_charge_of_the_gas's_atoms_at_its_end_e": -2.08, "reaction_energy_eV": {"r²SCAN+rVV10": -5.68, "rev-vdW-DF2": -5.27, "optB88-vdW": -5.36, "spread": "0.41 eV (7%)"}, "vibrations": "calculated", "notes_on_the_results": {"doubts": ["No barrier was found on the path to its product, so its rate is an upper limit."]}}, "other_reactions": [{"equation": "MoOF₄ → MoF₄* + O*, with further changes of bonds", "doubts": ["Some of these results are doubtful; see the notes after them."], "r²SCAN+rVV10": {"reaction_energy_eV": -4.9}, "notes_on_the_results": {"doubts": ["Another proposed path, which might be lower, came to nothing in DFT.", "One of its bonds parts where no saddle was located, so its saddle is that of another stage.", "Bonds other than its own changed too, and the energies include that."]}}], "notes_on_the_results": {"doubts": ["The search for poses also met a reacted state (MoOF₄ → MoF₃* + O* + F*) at about -5.9 eV in r²SCAN+rVV10, below the bound molecule and every product on the surface that is given. No path to it is given, so the molecule may be held more firmly than these values and rates suggest.", "One of its paths starts from a minimum at about -4.6 eV in r²SCAN+rVV10, which lies below the bound molecule but wasn't counted as whole. A molecule that settles there is held more firmly, and may face higher barriers, than is given."]}}, "SiO₂": {"cell": "1.45 nm², 101 atoms before the gas, 1×1 k-points and 570 eV", "whole_molecule": {"held_by": "1 bond between its Mo and the face's O and 1 hydrogen bond between its F and the face's H", "shortest_distances_Å": {"its Mo to the face's O": 2.35, "its F to the face's H": 1.87}, "its_most_stretched_bond": "Mo–F, by 3%", "bader_charge_of_the_bound_molecule_e": -0.07, "binding_energy_eV": {"r²SCAN+rVV10": -1.06, "rev-vdW-DF2": -0.86, "optB88-vdW": -0.98, "HSE06-D3(BJ)": -0.99, "ωB97M-V": -1.02, "spread": "0.20 eV (19%)"}, "vibrations": "calculated", "desorption": {"log10_prefactor_per_second_at_400_C": 17.1, "log10_rate_constant_per_second": {"r²SCAN+rVV10": [8.1, 10.2, 11.4], "rev-vdW-DF2": [10.1, 11.7, 12.7], "optB88-vdW": [8.9, 10.7, 11.9], "HSE06-D3(BJ)": [8.8, 10.7, 11.8], "ωB97M-V": [8.5, 10.4, 11.6], "spread": [2.0, 1.5, 1.3]}}}, "fastest_reaction_by_r²SCAN+rVV10_at_400_C": {"equation": "O–H* + MoOF₄ → O–MoOF₃* + HF", "sort": "exchange of its F with the face's O–H", "lengths_at_its_top_Å": {"O–H, parting": 1.03, "H–F, forming": 1.41, "Mo–O, forming": 2.06}, "reaction_energy_with_the_by_product_in_the_gas_eV": {"r²SCAN+rVV10": -0.51, "rev-vdW-DF2": -0.34, "optB88-vdW": -0.46, "HSE06-D3(BJ)": -0.55, "ωB97M-V": -0.55, "spread": "0.21 eV (41%)"}, "desorption_barrier_of_the_by_product_eV": {"r²SCAN+rVV10": 0.29, "rev-vdW-DF2": 0.25, "optB88-vdW": 0.25, "HSE06-D3(BJ)": 0.2, "ωB97M-V": 0.18, "spread": "0.11 eV (38%)"}, "vibrations": "calculated", "log10_prefactor_per_second_at_400_C": 12.5}, "other_reactions": [{"equation": "O–H* + MoOF₄ → O–MoF₄(OH)*", "r²SCAN+rVV10": {"reaction_energy_eV": -0.4}, "notes_on_the_results": {"doubts": ["At 400 °C its product mostly falls back."]}}, {"equation": "MoOF₄ → MoOF₃* + F*, opening one of the face's Si–O bonds", "r²SCAN+rVV10": {"reaction_energy_eV": -1.48}, "notes_on_the_results": {"doubts": ["At 400 °C its product mostly falls back."]}}]}}, "co_reactant_on_the_clean_surface": {"TiSi₂(001)": {"cell": "1.57 nm², 96 atoms before the gas, 3×3 k-points and 510 eV", "whole_molecule": {"held_by": "no bond or hydrogen bond, going by distances", "shortest_distances_Å": {"its H to the face's Ti": 2.03}, "its_most_stretched_bond": "H–H, by 6%", "bader_charge_of_the_bound_molecule_e": -0.09, "binding_energy_eV": {"r²SCAN+rVV10": -0.43, "rev-vdW-DF2": -0.39, "optB88-vdW": -0.37, "spread": "0.06 eV (14%)"}, "vibrations": "calculated", "desorption": {"log10_prefactor_per_second_at_400_C": 14.6, "log10_rate_constant_per_second": {"r²SCAN+rVV10": [11.5, 12.2, 12.6], "rev-vdW-DF2": [11.9, 12.5, 12.9], "optB88-vdW": [12.1, 12.7, 13.0], "spread": [0.6, 0.5, 0.4]}}}, "fastest_reaction_by_r²SCAN+rVV10_at_400_C": {"equation": "H₂ → H* + H*", "doubts": ["Some of these results are doubtful; see the notes after them."], "sort": "scission of its H–H bond", "lengths_at_its_top_Å": {"H–H, parting": 1.29}, "bader_charge_of_the_gas's_atoms_at_its_end_e": -1.39, "barrier_eV": {"r²SCAN+rVV10": 0.38, "rev-vdW-DF2": 0.41, "optB88-vdW": 0.44, "spread": "0.06 eV (16%)"}, "top_eV": {"r²SCAN+rVV10": -0.05, "rev-vdW-DF2": 0.02, "optB88-vdW": 0.07, "spread": "0.12 eV"}, "reaction_energy_eV": {"r²SCAN+rVV10": -0.54, "rev-vdW-DF2": -0.45, "optB88-vdW": -0.41, "spread": "0.13 eV (24%)"}, "vibrations": "calculated", "log10_prefactor_per_second_at_400_C": 12.5, "notes_on_the_results": {"doubts": ["By r²SCAN+rVV10 at 400 °C its H could return within a second, so its rate holds only if that H is carried off."]}}, "log10_rate_of_the_fastest_reaction_per_site_per_second": {"r²SCAN+rVV10": [4.5, 4.3], "rev-vdW-DF2": [3.8, 3.8, 3.8], "optB88-vdW": [3.3, 3.4, 3.5]}}}, "co_reactant_on_what_the_precursor_leaves_at_250_C": {"SiO₂": {"cell": "1.45 nm², 105 atoms before the gas, 1×1 k-points and 570 eV", "whole_molecule": {"held_by": "no bond or hydrogen bond, going by distances", "shortest_distances_Å": {"its H to the face's Si": 3.41}, "bader_charge_of_the_bound_molecule_e": 0.0, "binding_energy_eV": {"r²SCAN+rVV10": -0.09, "rev-vdW-DF2": -0.11, "optB88-vdW": -0.15, "HSE06-D3(BJ)": -0.12, "ωB97M-V": -0.11, "spread": "0.06 eV"}, "vibrations": "calculated", "desorption": {"log10_prefactor_per_second_at_400_C": 12.0, "log10_rate_constant_per_second": {"r²SCAN+rVV10": [12.2, 12.2, 12.1], "rev-vdW-DF2": [12.1, 12.1, 12.0], "optB88-vdW": [11.6, 11.7, 11.8], "HSE06-D3(BJ)": [11.9, 12.0, 12.0], "ωB97M-V": [12.0, 12.1, 12.0], "spread": [0.6, 0.3]}}}, "fastest_reaction_by_r²SCAN+rVV10_at_400_C": {"equation": "MoOF₃* + H₂ → MoHOF₂* + HF", "sort": "transfer of its hydrogen to the fragment's F", "lengths_at_its_top_Å": {"H–H, parting": 0.94, "H–F, forming": 1.21, "Mo–H, forming": 1.88}, "barrier_eV": {"r²SCAN+rVV10": 1.71, "rev-vdW-DF2": 1.74, "optB88-vdW": 1.83, "HSE06-D3(BJ)": 1.79, "ωB97M-V": 1.84, "spread": "0.13 eV (8%)"}, "top_eV": {"r²SCAN+rVV10": 1.61, "rev-vdW-DF2": 1.63, "optB88-vdW": 1.68, "HSE06-D3(BJ)": 1.67, "ωB97M-V": 1.73, "spread": "0.12 eV (7%)"}, "reaction_energy_with_the_by_product_in_the_gas_eV": {"r²SCAN+rVV10": 1.4, "rev-vdW-DF2": 1.32, "optB88-vdW": 1.38, "HSE06-D3(BJ)": 1.09, "ωB97M-V": 1.11, "spread": "0.31 eV (22%)"}, "desorption_barrier_of_the_by_product_eV": {"r²SCAN+rVV10": 0.21, "rev-vdW-DF2": 0.08, "optB88-vdW": 0.09, "HSE06-D3(BJ)": 0.02, "ωB97M-V": 0.12, "spread": "0.19 eV (90%)"}, "vibrations": "calculated", "log10_prefactor_per_second_at_400_C": 9.5}, "log10_rate_of_the_fastest_reaction_per_site_per_second": {"r²SCAN+rVV10": [-12.6, -9.1, -6.8], "rev-vdW-DF2": [-12.8, -9.2, -6.9], "optB88-vdW": [-13.3, -9.6, -7.2], "HSE06-D3(BJ)": [-13.2, -9.5, -7.2], "ωB97M-V": [-13.8, -9.9, -7.5], "spread": [1.2, 0.8, 0.7]}, "other_reactions": [{"equation": "MoOF₃* + H₂ → MoHF₃(OH)*", "r²SCAN+rVV10": {"top_eV": 2.19, "reaction_energy_eV": 1.19}, "notes_on_the_results": {"doubts": ["At 400 °C its product mostly falls back."]}}]}}, "comparison": {"about": "These are calculated steps on ideal slabs, and no forecast of whether or where a film grows, even where the methods agree. A rule that we built on such steps called 22 of 50 published cases of selective deposition rightly (44%), where always saying “no selectivity” gets 25. What follows comes from the same states as the rates above. The precursor's uptake is how often an empty site gains it for at least a second. Where the bound molecule stays that long, every collision is assumed to count, less any that a calculated saddle before that state turns back. Otherwise it's the collisions times the chance of its likeliest reaction that leaves its central atom there. It has a range where a product can fall back or carry that atom off, or where the whole molecule, if it ignored its neighbours, would fill most sites but leaves within a second, as the further step that uses that state up takes a second or no time. Where r²SCAN+rVV10 has a by-product leave within that second, its calculated exit is the further step, and gives no range.", "log10_of_the_precursor's_uptake_on_TiSi₂(001)_over_that_on_SiO₂": {"r²SCAN+rVV10": [0.0], "rev-vdW-DF2": [0.7, 1.5, 2.1], "optB88-vdW": [0.1, 0.8, 1.5]}, "at_400_C": "By r²SCAN+rVV10, on TiSi₂(001) the precursor binds by 2.9 eV and stays, and is assumed to be taken up at every collision, which is an upper limit, as any barrier on its way in is left out. On SiO₂ the precursor is taken up by reacting (O–H* + MoOF₄ → O–MoOF₃* + HF), at about 10^4 s⁻¹. Its calculated uptake is within tenfold on the two by r²SCAN+rVV10 and optB88-vdW, but at least tenfold faster on TiSi₂(001) by rev-vdW-DF2. It's over 1 s⁻¹ on both by all 3 methods."}, "run_times": {"about": "Measured hours of all the calculations that this pair draws on, most of which other records share. A card is a GPU.", "programs": ["dft", "dft", "PET-MAD-S 1.6.0", "simple-dftd3 1.7"], "r²SCAN+rVV10": {"core_hours": 788.78}, "rev-vdW-DF2": {"core_hours": 41.69}, "optB88-vdW": {"core_hours": 44.38}, "HSE06-D3(BJ)": {"core_hours": 3.21, "card_hours": 0.07}, "ωB97M-V": {"core_hours": 12.84, "card_hours": 0.14}, "searches, and other runs": {"core_hours": 228.22, "card_hours": 0.13}}}